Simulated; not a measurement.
{"formula": "LiMgVO4", "space_group": "Cmcm", "property": "relaxed structure and formation energy", "method": {"name": "r²SCAN", "program": "dft", "known_error": "On oxides and halides in our tests, it missed measured formation enthalpies by 0.07 eV per atom and volumes by 1% on average. Its competing phases and elements may have used one too. Put on one zero, their energies agreed within 0.13 meV per atom in nine of ten, but about one magnetic run in fifty ended in another state."}, "notes": ["A learned potential took the relaxation's first steps, and DFT finished it. No distortion of lower symmetry was looked for, except any that an order of spins or orbitals brings, so the crystal may be unstable against one.", "The hull is built from a list of measured and predicted phases of these elements, in the same method. Most of those were relaxed by a learned potential and then loosely by DFT, which in a few left the potential's cell as it was.", "In our tests the cohesive energies of 22 transition metals missed by 0.4 eV per atom on average, and a compound carries its elements' errors in proportion.", "A label such as O1 counts that element's sites, in the structure's order.", "The formation energy is relative to bcc Li, hcp Mg, bcc V and O₂ molecules.", "Our list of phases has no other structure of this formula, so none was compared.", "In a chromate or an alkali metal's vanadate, the gap in r²SCAN can be too wide, as four were by 15 to 23% in our tests."], "values": {"formation_energy_eV_per_atom": -2.735, "energy_above_hull_meV_per_atom": 0, "cohesive_energy_eV_per_atom": 5.5, "band_gap_eV": 3.8, "gap_is_direct": false, "least_direct_gap_eV": 3.96, "density_g_per_cm3": 3.24, "volume_Å3_per_atom": 10.7, "magnetic_order": "none", "dimensions_of_bonding": 3, "is_polar": false, "nearest_neighbours_Å": {"V–O": 1.68, "Li–O": 1.93, "Mg–O": 2.07}, "neighbours": {"Li": "4 O (2 at 1.93 and 2 at 2.08 Å) [LiO₄, with angles of 83, 109 and 129°]", "Mg": "6 O (2 at 2.07 and 4 at 2.12 Å) [MgO₆ octahedron, angles 85 to 95°]", "V": "4 O (2 at 1.68 and 2 at 1.75 Å) [VO₄ tetrahedron, angles 104 to 111°]", "O1": "1 V at 1.68 Å, 1 Li at 1.93 Å and 1 Mg at 2.07 Å", "O2": "1 V at 1.75 Å, 1 Li at 2.08 Å and 2 Mg at 2.12 Å"}, "shortest_distances_of_other_pairs_Å": {"Li–V": 2.64, "Mg–Mg": 3.11, "Li–Mg": 3.28, "Mg–V": 3.41, "V–V": 3.99}, "lowest_mixture_of_other_formulas": [{"formula": "Mg3V2O8", "space_group": "Cmce", "share_of_atoms": 0.619, "formation_energy_eV_per_atom": -2.839, "structure_is_from": "the Materials Project"}, {"formula": "Li3VO4", "space_group": "Pmn2_1", "share_of_atoms": 0.381, "formation_energy_eV_per_atom": -2.554, "structure_is_from": "the Materials Project"}], "energy_above_that_mixture_meV_per_atom": -5}, "measured": ["Measured at 293 K: a = 5.628 Å, b = 8.612 Å and c = 6.238 Å (European Journal of Solid State and Inorganic Chemistry 25, 609, 1988; COD 4030193). The relaxed volume is 0.9% smaller. In the measured cell, the relaxed fractional coordinates put every atom within 0.03 Å of its measured place.", "The measured static permittivity is 9.1, by microwave dielectric measurement, on a dense ceramic (Li et al., Ceramics International, 2015).", "Measured: band gap 3.43 eV (powder, UV-Vis diffuse reflectance).", "Measured: volume 10.80 Å³/atom (293 K, diffraction)."], "structure": {"cell": {"a": 5.624, "b": 8.571, "c": 6.216}, "sites": [["Li", "4c", 0, 0.3376, 0.25], ["Mg", "4a", 0, 0, 0], ["V", "4c", 0, 0.6455, 0.25], ["O", "8f", 0, 0.241, 0.5298], ["O", "8g", 0.2448, 0.5199, 0.25]], "relaxed_in": "r²SCAN", "before_relaxation": {"source": "a measured one from the Crystallography Open Database", "space_group": "Cmcm", "cell": {"a": 5.628, "b": 8.612, "c": 6.238}, "sites": [["Li", "4c", 0, 0.3359, 0.25], ["Mg", "4a", 0, 0, 0], ["V", "4c", 0, 0.649, 0.25], ["O", "8f", 0, 0.2416, 0.5314], ["O", "8g", 0.2474, 0.5191, 0.25]]}}, "notes_on_the_results": {"notes": ["Through its 4 O, Li shares an edge with 1 V, and corners with 6 Mg and 2 V. Through its 6 O, Mg shares edges with 2 Mg, and corners with 6 Li and 6 V. Through its 4 O, V shares an edge with 1 Li, and corners with 2 Li and 6 Mg.", "The relaxed crystal is itself among the listed phases, one from the Materials Project, and the Materials Project or the COD lists a sample in its space group.", "No moments survive from a start with parallel spins.", "The band gap is indirect, from the zone-boundary point k = (0, 1, 0) to Γ. The least direct gap lies at the zone-boundary point k = (0, 1, 0). Here k is in the reciprocal axes of the conventional cell."]}, "run_times": {"relaxation_and_ground_state": ["r²SCAN single point, 2 runs (14 atoms): 8 s (60 k-points, spin-polarised) and 11 s (288 k-points) on 4 vCPUs (AMD EPYC).", "r²SCAN relaxation (14 atoms, 60 k-points, 6 steps): 10 s on 4 vCPUs (AMD EPYC).", "r²SCAN single point with band energies, 2 runs (14 atoms, 60 k-points): 6 s (bands at 8 k-points) and 11 s (bands at 91 k-points) on 4 vCPUs (AMD EPYC).", "Together these used 3.1 vCPU-minutes."]}}